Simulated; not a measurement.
{"formula": "RhZnIn", "space_group": "Cmcm", "property": "Bader charges", "method": {"name": "r²SCAN, with Bader's analysis of the density", "program": "our DFT code", "known_error": "In our tests on over 100 crystals, our DFT code's and VASP's mean charges of an element differed by 0.01 e in the median, and by about 0.3 e at most, in perchlorates, where our DFT code's match a calculation with all the electrons."}, "notes": ["A Bader charge is not an oxidation state: in a salt it's usually smaller, and in an alloy it also counts how the atoms share the space.", "Our own script averages the atoms' charges, and gives any maximum of the density on a bond between two like atoms of a non-metal or metalloid to those atoms.", "Electrons between the atoms, as in an electride, count as an atom's unless the density has a maximum there."], "structure": {"cell": {"a": 4.062, "b": 9.603, "c": 5.119}, "sites": [["Rh", "4c", 0, 0.4103, 0.25], ["Zn", "4a", 0, 0, 0], ["In", "4c", 0, 0.7048, 0.25]], "relaxed_in": "r²SCAN", "starting_structure": "a calculated one from the Alexandria database"}, "values": {"mean_charges_e": {"Rh": -0.83, "Zn": 0.28, "In": 0.55}, "mean_basin_volumes_Å3": {"Rh": 18.9, "Zn": 12.8, "In": 18.3}}, "ground_state": {"method": "r²SCAN", "program": "our DFT code", "energy_above_hull_meV_per_atom": 39, "magnetic_order": "none"}, "run_times": {"this_property": ["Our DFT code, r²SCAN single point with Bader charges (6 atoms, 960 k-points): 28 s on 4 vCPUs (AMD EPYC)."]}}